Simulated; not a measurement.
{"formula": "TiSi", "space_group": "Pnma", "property": "dilute substitutional solute", "of": {"solute": "As"}, "method": {"name": "r²SCAN supercell, relaxed in a fixed cell and corrected for its strain", "program": "dft", "known_error": "In pure non-magnetic metals, plain r²SCAN missed 22 measured heats of solution by 0.13 eV on average and up to 0.5, 32 changes of volume by 0.6 Å³ and up to 3.8, with transition metals' the worst, and 18 bindings with a vacancy by 0.07 eV and up to 0.2, and all three heats at saturation were 0.3 to 0.7 eV too high; no compound was checked."}, "notes": ["One atom of As took the place of one of Si or Ti in a supercell of 64 atoms that repeats every 10.0 Å, and the atoms were relaxed in the fixed cell. Each of two unlike sites was calculated.", "No site between the atoms was calculated. Each relaxation kept its starting symmetry, so a lower form with less would have been missed. Zero-point motion and the entropy of vibrations are left out."], "structure": {"cell": {"a": 6.508, "b": 3.631, "c": 4.99}, "sites": [["Ti", "4c", 0.1759, 0.25, 0.1284], ["Si", "4c", 0.044, 0.25, 0.6448]], "relaxed_in": "r²SCAN", "starting_structure": "a calculated one from the Materials Project"}, "values": {"replaces": "Si", "heat_of_solution_from_its_element_eV": -0.34, "chemical_potential_of_the_replaced_atom_for_that_heat_from_its_element_eV": -0.59, "heat_of_solution_at_saturation_eV": 0.77, "change_of_volume_Å3_per_solute_atom": 1.9}, "ground_state": {"method": "r²SCAN", "program": "dft", "energy_above_hull_meV_per_atom": 0, "magnetic_order": "none"}, "notes_on_the_results": {"notes": ["Its heat of solution on Si is −0.34 eV, counted from black As (space group Cmce, not its usual form), so dissolving it gives off heat. That is for the growth of the host that favours the solute most, with a chemical potential, counted from the element at 0 K, of −0.59 eV for Si, in equilibrium with solid Ti₅Si₄ from the Materials Project. It would be 2.62 eV on Ti, in the growth that favours each. At saturation the heat on Si is 0.77 eV, with chemical potentials, counted from the elements at 0 K, of −0.58 eV for As and −0.05 eV for Si, in equilibrium with solid TiAs from the Materials Project. The higher that is, the less dissolves.", "Relaxing moves the nearest atoms: 2 Si by 0.07 Å outwards on average; 7 Ti by 0.01 Å outwards on average. By the cell's stress and the host's bulk modulus, each atom of As would swell the crystal by 1.9 Å³, or 13% of a mean atom's volume. No moment was put on the solute."]}, "run_times": {"this_property": ["Choice of a supercell: 2 s on 16 vCPUs (Intel Xeon).", "r²SCAN single point, 3 runs (8 atoms, 1,152 k-points): 18 to 19 s each on 4 vCPUs (AMD EPYC), summing to 55 s.", "r²SCAN single point, 4 runs (64 atoms): from 56 s (3×3×3 k-mesh, spin-polarised) to 2.7 min (144 k-points) on 16 vCPUs (AMD EPYC), summing to 7.2 min.", "r²SCAN relaxation in a fixed cell, 4 runs (64 atoms, 3×3×3 k-mesh): from 48 s (4 steps) to 93 s (5 steps) on 16 vCPUs, summing to 4.9 min.", "Together these used 3.3 vCPU-hours.", "Its runs, timed or not, include those on the perfect crystal, but not any shared ones behind its elements' energies and its competing phases."]}}